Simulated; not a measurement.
{"formula": "La3ScIn2", "space_group": "Ibam", "property": "Bader charges", "method": {"name": "r²SCAN, with Bader's analysis of the density", "program": "our DFT code", "known_error": "In our tests on over 100 crystals, our DFT code's and VASP's mean charges of an element differed by 0.01 e in the median, and by about 0.3 e at most, in perchlorates, where our DFT code's match a calculation with all the electrons."}, "notes": ["Sites are numbered by element in the order of the structure's list, and are given only where an element's atoms differ by 0.05 e or more.", "A Bader charge is not an oxidation state: in a salt it's usually smaller, and in an alloy it also counts how the atoms share the space.", "Our own script averages the atoms' charges, and gives any maximum of the density on a bond between two like atoms of a non-metal or metalloid to those atoms.", "Electrons between the atoms, as in an electride, count as an atom's unless the density has a maximum there.", "The remaining notes are on the crystal's structure and ground state.", "r²SCAN can give a metal moments that are too large, or that the real one lacks, and can choose the wrong order."], "structure": {"cell": {"a": 6.798, "b": 17.06, "c": 6.726}, "sites": [["La", "4a", 0, 0, 0.25], ["La", "8j", 0.2517, 0.1782, 0], ["Sc", "4b", 0.5, 0, 0.25], ["In", "8j", 0.2295, 0.3733, 0]], "relaxed_in": "r²SCAN", "starting_structure": "a calculated one from the Alexandria database"}, "values": {"mean_charges_e": {"La": 1.03, "Sc": 1.08, "In": -2.08}, "charges_of_unlike_sites_e": {"La1": 0.68, "La2": 1.2}, "mean_basin_volumes_Å3": {"La": 29.4, "Sc": 17.7, "In": 44.6}}, "ground_state": {"method": "r²SCAN", "program": "our DFT code", "energy_above_hull_meV_per_atom": 53, "magnetic_order": "ferromagnetic"}, "run_times": {"this_property": ["Our DFT code, r²SCAN single point with Bader charges (12 atoms, 240 k-points, spin-polarised): 72 s on 16 vCPUs (Intel Xeon)."]}}